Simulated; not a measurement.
{"formula": "Sr2AlSbTe5", "space_group": "Cmc2_1", "property": "electric field gradients and quadrupole couplings", "method": {"name": "r²SCAN+rVV10", "program": "dft", "known_error": "In our tests on 74 crystals, 83 quadrupole couplings of various elements lay typically 10% from the measured ones, and within 25% four times in five, though small ones can be far off."}, "notes": ["The gradients are for atoms at rest. Vzz is the tensor's principal value of largest size. A coupling is the size of eQVzz/h, for the isotope's tabulated quadrupole moment Q (Stone, IAEA, INDC(NDS)-0833, 2021). A site's number counts its element's sites in the structure's order.", "Spin–orbit coupling is left out, which can move the gradients at and beside Sb and Te. In our tests it moved some heavy elements' by next to nothing, and Bi's in Bi₂Se₃ by over half.", "The remaining notes are on the crystal's structure and ground state.", "The gap in r²SCAN+rVV10 is typically 20 to 30% too narrow, by our tests."], "caution": "Some of these results are doubtful; see the notes after them.", "values": {"sites": {"Sr1": {"Vzz_1e21_V_per_m2": -2.59, "asymmetry": 0.72, "isotope": "87Sr", "quadrupole_coupling_size_MHz": 19.1, "highest_NQR_line_MHz": 3.05}, "Sr2": {"Vzz_1e21_V_per_m2": -2.59, "asymmetry": 0.94, "isotope": "87Sr", "quadrupole_coupling_size_MHz": 19.1, "highest_NQR_line_MHz": 2.94}, "Al": {"Vzz_1e21_V_per_m2": -1.03, "asymmetry": 0.63, "isotope": "27Al", "quadrupole_coupling_size_MHz": 3.65, "highest_NQR_line_MHz": 1.03}, "Sb": {"Vzz_1e21_V_per_m2": -6.51, "asymmetry": 0.15, "Vzz_axis": "along b (towards a neighbouring Te)", "isotope": "121Sb", "quadrupole_coupling_size_MHz": 85.4, "highest_NQR_line_MHz": 25.5}, "Te1": {"Vzz_1e21_V_per_m2": 22.2, "asymmetry": 0.57}, "Te2": {"Vzz_1e21_V_per_m2": -34.6, "asymmetry": 0.19}, "Te3": {"Vzz_1e21_V_per_m2": 6.53, "asymmetry": 0.19}, "Te4": {"Vzz_1e21_V_per_m2": 39.3, "asymmetry": 0.28}, "Te5": {"Vzz_1e21_V_per_m2": 21.4, "asymmetry": 0.25}}}, "structure": {"cell": {"a": 4.372, "b": 19.714, "c": 13.8}, "sites": [["Sr", "4a", 0, 0.1125, 0], ["Sr", "4a", 0, 0.1264, 0.3609], ["Al", "4a", 0, 0.4395, 0.2542], ["Sb", "4a", 0, 0.2086, 0.656], ["Te", "4a", 0, 0.0403, 0.646], ["Te", "4a", 0, 0.2843, 0.0069], ["Te", "4a", 0, 0.3129, 0.3184], ["Te", "4a", 0, 0.3545, 0.6786], ["Te", "4a", 0, 0.4952, 0.9157]], "relaxed_in": "r²SCAN+rVV10", "starting_structure": "a calculated one from the Alexandria database"}, "ground_state": {"method": "r²SCAN+rVV10", "program": "dft", "energy_above_hull_meV_per_atom": 20, "magnetic_order": "none"}, "notes_on_the_results": {"notes": ["Among the atoms of Sb, Vzz lies along 2 different directions.", "By Löwdin's projections, Sb's p orbital along the axis of Vzz holds 0.90 electrons, and the two across it 0.87 each on average. These counts move charge from anions to cations, so they compare only between sites with like neighbours, and to about 0.03 electron. In our tests an imbalance of under 0.2 electron followed the gradient poorly.", "Where the asymmetry is near 1, Vzz's sign and axis say little."]}, "run_times": {"this_property": ["r²SCAN+rVV10 single point with electric field gradients (18 atoms, 80 k-points): 27 s on 16 vCPUs (AMD EPYC).", "r²SCAN+rVV10 single point (18 atoms, 80 k-points): 39 s on 16 vCPUs (AMD EPYC).", "Together these used 18 vCPU-minutes."]}}